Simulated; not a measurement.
{"formula": "Li2SiO3", "space_group": "Cmc2_1", "property": "an insulator's quasiparticle gap, as photoemission measures it", "method": {"name": "G₀W₀, starting from the crystal as relaxed in r²SCAN", "program": "dft", "settings": {"start": "HSE06"}, "as_run": ["G₀W₀ from HSE06, by the DFT code, on the structure that r²SCAN relaxed in the DFT code, with the screening's full dependence on frequency and without spin–orbit coupling or phonons."], "by_quantity": ["band gap, least direct gap: G₀W₀ from HSE06"], "in_general": "One step of many-body perturbation theory corrects a starting functional's band edges for screened exchange and correlation. Excitons, phonons and spin–orbit coupling, which usually lower absorption edges, are left out. Started from r²SCAN it averaged 0.1 eV above 24 simple solids' measured gaps, and started from HSE06 0.3, scattering by 0.2. From r²SCAN, shallow filled d levels left gaps too narrow, by 1.4 eV in CuCl and 0.5 in ZnO, probably partly because our basis is incomplete. The DFT code calculates the quasiparticle levels. Our own scripts extrapolate them in plane waves and k-points, interpolate the corrections onto the crystal's denser bands, and for heavy atoms may estimate spin–orbit coupling from its effect in r²SCAN."}, "notes": ["G₀W₀ from HSE06, by the DFT code, on the structure that r²SCAN relaxed in the DFT code, with the screening's full dependence on frequency and without spin–orbit coupling or phonons."], "structure": {"cell": {"a": 9.354, "b": 5.364, "c": 4.665}, "sites": [["Li", "8b", 0.1741, 0.1562, 0], ["Si", "4a", 0, 0.3282, 0.4959], ["O", "4a", 0, 0.3844, 0.8503], ["O", "8b", 0.1452, 0.1902, 0.4127]], "relaxed_in": "r²SCAN", "starting_structure": "a measured one from the Crystallography Open Database"}, "values": {"band_gap_by_G₀W₀_from_HSE06_in_eV": 9.44, "least_direct_gap_by_G₀W₀_from_HSE06_in_eV": 9.8, "excess_of_the_least_direct_gap_over_the_band_gap_by_G₀W₀_from_HSE06_in_eV": 0.36}, "notes_on_the_results": {"notes": ["Band gap by G₀W₀: 9.44 eV, indirect, from the zone-boundary point k = (0, 0, 0.5) to Γ. The least direct gap is 9.80 eV, at Γ. Here k is in the reciprocal axes of the conventional cell.", "In HSE06, G₀W₀'s two edge states lie 7.17 eV apart. With bare exact exchange in place of HSE06's exchange and correlation they would lie 15.9 eV apart, so screening takes back 6.5 eV. The quasiparticles' weights Z are 0.83 at the top and 0.88 at the bottom.", "Convergence: 64 k-points, with the screening and the empty bands cut off at 100 eV, give an unconverged 8.79 eV. Extrapolating the mesh, from 32 and 64 points, changes that by −0.01 eV. Extrapolating the basis, by runs with harder PAW files and cutoffs of up to 260 eV on a coarser mesh, from r²SCAN, and by a remainder that is fitted to higher cutoffs in small cells, changes it by +0.65 eV. The numerical error is about ±0.10 eV, mostly from the basis."], "on_the_method": {"caveats": ["The numerical error is about ±0.10 eV, mostly from the basis."], "uncertainty_of_the_calculation": {"band gap": "0.1 eV"}}}, "run_times": {"this_calculation": ["G₀W₀@HSE06 quasiparticle energies with their ground state, 2 runs (12 atoms, 294 bands, 100 eV screening cutoff): 3.0 min (32 k-points) and 7.3 min (64 k-points) on 4 vCPUs (AMD EPYC).", "G₀W₀@r²SCAN quasiparticle energies with their ground state, 4 runs (12 atoms, 2×2×2 k-mesh): from 22 s (294 bands, 100 eV screening cutoff) to 4.9 min (1,142 bands, 260 eV screening cutoff) on 4 vCPUs (AMD EPYC), summing to 7.7 min.", "r²SCAN single point with band energies (12 atoms, 96 k-points, bands at 14 k-points): 7 s on 4 vCPUs (AMD EPYC).", "Together these used 72 vCPU-minutes."]}}